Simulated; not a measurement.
{"formula": "Y2RuRh", "space_group": "P4/mmm", "property": "relaxed structure and formation energy", "method": {"name": "r²SCAN", "program": "dft", "known_error": "On alloys and other crystals with few anions or none in our tests, it missed measured formation enthalpies by 0.05 eV per atom and volumes by 1.5% on average. Its competing phases and elements may have used any of our builds. Put on one zero, their energies agreed within 0.13 meV per atom in nine of ten, but about one magnetic run in fifty ended in another state."}, "notes": ["A learned potential took the relaxation's first steps, and DFT finished it. No distortion of lower symmetry was looked for, except any that an order of spins or orbitals brings, so the crystal may be unstable against one.", "The hull is built from a list of measured and predicted phases of these elements, in the same method. Most of those were relaxed by a learned potential and then loosely by DFT, which in a few left the potential's cell as it was.", "In our tests the cohesive energies of 22 transition metals missed by 0.4 eV per atom on average, and a compound carries its elements' errors in proportion.", "The states at the Fermi level are averaged over about 0.1 eV.", "The formation energy is relative to hcp Y (ferromagnetic in r²SCAN, unlike the real metal; the moments lower that metal by about 40 meV per Y atom), hcp Ru and fcc Rh."], "structure": {"cell": {"a": 3.408, "c": 6.781}, "sites": [["Y", "2g", 0, 0, 0.2467], ["Ru", "1c", 0.5, 0.5, 0], ["Rh", "1d", 0.5, 0.5, 0.5]], "relaxed_in": "r²SCAN", "before_relaxation": {"source": "a calculated one from the Open Quantum Materials Database", "space_group": "P4/mmm", "cell": {"a": 3.42, "c": 6.828}, "sites": [["Y", "2g", 0, 0, 0.2464], ["Ru", "1c", 0.5, 0.5, 0], ["Rh", "1d", 0.5, 0.5, 0.5]]}}, "values": {"formation_energy_eV_per_atom": -0.608, "energy_above_hull_meV_per_atom": 3, "cohesive_energy_eV_per_atom": 5.6, "band_gap_eV": 0.0, "states_at_fermi_level_per_eV_per_atom": 0.47, "unenhanced_sommerfeld_coefficient_mJ_per_K2_per_mol_of_atoms": 1.11, "density_g_per_cm3": 8.05, "volume_Å3_per_atom": 19.69, "magnetic_order": "none", "dimensions_of_bonding": 3, "is_polar": false, "nearest_neighbours_Å": {"Y–Ru": 2.93, "Y–Rh": 2.96}, "neighbours": {"Y": "4 Ru at 2.93 Å, 4 Rh at 2.96 Å and 6 Y (1 at 3.35, 4 at 3.41 and 1 at 3.44 Å)", "Ru": "8 Y at 2.93 Å, 2 Rh at 3.39 Å and 4 Ru at 3.41 Å", "Rh": "8 Y at 2.96 Å, 2 Ru at 3.39 Å and 4 Rh at 3.41 Å"}, "lowest_mixture_of_other_formulas": [{"formula": "Y3RuRh2", "space_group": "Cmmm", "share_of_atoms": 0.75, "formation_energy_eV_per_atom": -0.706, "structure_is_from": "Alexandria"}, {"formula": "Y3Ru2", "space_group": "I4/mmm", "share_of_atoms": 0.156, "formation_energy_eV_per_atom": -0.331, "structure_is_by_analogy": true}, {"formula": "YRu2", "space_group": "P6_3/mmc", "share_of_atoms": 0.094, "formation_energy_eV_per_atom": -0.314, "structure_is_from": "the Materials Project"}], "energy_above_that_mixture_meV_per_atom": 3}, "notes_on_the_results": {"notes": ["Another structure of this formula, one from the Materials Project in space group Fm-3m, lies 6 meV per atom above the crystal.", "No lower state came from starting with parallel or opposed spins."]}, "run_times": {"relaxation_and_ground_state": ["The learned potential PET-MAD, first guess at the structure, which DFT may not use (4 atoms): 12 s on 4 vCPUs (Intel Xeon).", "r²SCAN single point, 11 runs: from 4 s (4 atoms, 400 k-points, light settings) to 17 s (8 atoms, 250 k-points, spin-polarised, light settings) on 4 vCPUs (AMD EPYC), summing to 90 s.", "r²SCAN relaxation (4 atoms, 486 k-points, 4 steps): 10 s on 4 vCPUs (AMD EPYC).", "r²SCAN relaxation (4 atoms, 2,700 k-points, 4 steps): 9 s on 16 vCPUs (AMD EPYC).", "r²SCAN single point with band energies (4 atoms, 512 k-points, bands at 256 k-points): 8 s on 4 vCPUs (AMD EPYC).", "Together these used 10 vCPU-minutes."]}}